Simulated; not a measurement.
{"formula": "Y2Co3Ga4", "space_group": "Fmmm", "property": "magnetic ground state among collinear orders", "method": {"name": "r²SCAN", "program": "dft", "known_error": "On metals of V to Ni other than oxides and halides in our tests, it told rightly whether a magnet has a net moment or is an antiferromagnet in 82 of 96, made strong magnets' net moments 14% too large on average, and gave moments to 13 of 22 that have no magnetic order. Its competing phases and elements may have used any of our builds. Put on one zero, their energies agreed within 0.13 meV per atom in nine of ten, but about one magnetic run in fifty ended in another state."}, "notes": ["The moments are spins alone, and a site's is that within a sphere whose radius is about 0.4 of its atom's shortest bond.", "A label such as Co1 counts that element's sites, in the structure's order.", "Moments that are too large can reverse the polarisation's sign, as they do in iron.", "r²SCAN puts the magnetic metals Cr, Fe and Co too low in energy beside many of their compounds, so one that has been made can seem unstable, most of all where that element is among its competing phases.", "In our tests r²SCAN made most magnetic metals' net moments too large, a few by over half. A weak moment can be several times too large, and even a large one may not be real."], "caution": "Some of these results are doubtful; see the notes after them.", "values": {"magnetic_order": "ferrimagnetic", "kind_of_order_is_decided_in_this_method": true, "net_moment_μB_per_formula_unit": 1.31, "magnetisation_T": 0.1, "site_moments_μB": {"Co1": -1.5, "Co2": 1.41}, "spin_polarisation_at_fermi_level_percent": -23, "list_of_orders": [{"order": "the ground state's order (spins opposed in none of the Co2–Co2 pairs at 2.57 Å, all of the Co1–Co2 pairs at 2.64 Å and none of the Co2–Co2 pairs at 6.26 Å)", "energy_meV_per_magnetic_atom": -3.5}, {"order": "parallel spins", "energy_meV_per_magnetic_atom": 0}, {"order": "spins opposed in none of the Co2–Co2 pairs at 2.57 Å, none of the Co1–Co2 pairs at 2.64 Å and all of the Co2–Co2 pairs at 6.26 Å", "energy_meV_per_magnetic_atom": 5.0}, {"order": "spins opposed in all of the Co2–Co2 pairs at 2.57 Å, half of the Co1–Co2 pairs at 2.64 Å and all of the Co2–Co2 pairs at 6.26 Å (0.7 to 1.5 μB on Co)", "energy_meV_per_magnetic_atom": 14.5}]}, "structure": {"cell": {"a": 5.038, "b": 9.578, "c": 12.462}, "sites": [["Y", "8i", 0, 0, 0.3685], ["Co", "4a", 0, 0, 0], ["Co", "8e", 0.25, 0.25, 0], ["Ga", "16m", 0, 0.1793, 0.1578]], "relaxed_in": "r²SCAN", "starting_structure": "a calculated one from the Alexandria database"}, "ground_state": {"method": "r²SCAN", "program": "dft", "energy_above_hull_meV_per_atom": 156}, "notes_on_the_results": {"notes": ["By their coarse meshes of k-points, the list's energies can be several meV off.", "The polarisation is averaged over about 0.1 eV, and is negative since it favours the minority spin.", "Spins are parallel out to 2.52 Å, and opposed in all of the Co1–Co2 pairs at 2.71 Å.", "This is the lowest state found from 12 collinear starts. The list's distances and energies, per Co, are from rougher runs with fewer k-points, on the structure relaxed from parallel spins. With the two compared states relaxed and with the full k-points, this state lies 31 meV per Co below parallel spins. The list leaves out further states, from +11.3 up.", "This order ends lower than in the list, after a relaxation that strains the crystal by up to 3.5%."]}}